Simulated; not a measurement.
{"formula": "BaScIO6", "space_group": "P312", "property": "electric field gradients and quadrupole couplings", "method": {"name": "r²SCAN", "program": "dft", "known_error": "In our tests on 74 crystals, 83 quadrupole couplings of various elements lay typically 10% from the measured ones, and within 25% four times in five, though small ones can be far off."}, "notes": ["The gradients are for atoms at rest. Vzz is the tensor's principal value of largest size. A coupling is the size of eQVzz/h, for the isotope's tabulated quadrupole moment Q (Stone, IAEA, INDC(NDS)-0833, 2021).", "Spin–orbit coupling is left out, which can move the gradients at and beside I. In our tests it moved some heavy elements' by next to nothing, and Bi's in Bi₂Se₃ by over half.", "The remaining notes are on the crystal's structure and ground state.", "The gap in r²SCAN is typically 20 to 30% too narrow, by our tests."], "structure": {"cell": {"a": 5.383, "c": 5.669}, "sites": [["Ba", "1a", 0, 0, 0], ["Sc", "1d", "1/3", "2/3", 0.5], ["I", "1f", "2/3", "1/3", 0.5], ["O", "6l", 0.3979, 0.031, 0.6908]], "relaxed_in": "r²SCAN", "starting_structure": "a calculated one, made by putting other elements into a structure from the Materials Project or the Crystallography Open Database and relaxing it with the learned potential PET-OMat"}, "values": {"sites": {"Ba": {"Vzz_1e21_V_per_m2": -9.95, "asymmetry": 0.0, "isotope": "137Ba", "quadrupole_coupling_size_MHz": 56.8, "highest_NQR_line_MHz": 28.4}, "Sc": {"Vzz_1e21_V_per_m2": 3.07, "asymmetry": 0.0, "isotope": "45Sc", "quadrupole_coupling_size_MHz": 16.3, "highest_NQR_line_MHz": 3.5}, "I": {"Vzz_1e21_V_per_m2": 0.39, "asymmetry": 0.0, "Vzz_axis": "along c", "isotope": "127I", "quadrupole_coupling_size_MHz": 6.47, "highest_NQR_line_MHz": 1.94}, "O": {"Vzz_1e21_V_per_m2": 13.7, "asymmetry": 0.07, "isotope": "17O", "quadrupole_coupling_size_MHz": 8.47, "highest_NQR_line_MHz": 2.54}}}, "ground_state": {"method": "r²SCAN", "program": "dft", "energy_above_hull_meV_per_atom": 0, "magnetic_order": "none"}, "notes_on_the_results": {"notes": ["By Löwdin's projections, I's p orbital along the axis of Vzz holds 0.82 electrons, and the two across it 0.83 each on average. These counts move charge from anions to cations, so they compare only between sites with like neighbours, and to about 0.03 electron. In our tests an imbalance of under 0.2 electron followed the gradient poorly."]}, "run_times": {"this_property": ["r²SCAN single point with electric field gradients (9 atoms, 7×7×7 k-mesh): 9 s on 4 vCPUs (AMD EPYC).", "r²SCAN single point (9 atoms, 7×7×7 k-mesh): 11 s on 4 vCPUs (AMD EPYC).", "Together these used 80 vCPU-seconds."]}}